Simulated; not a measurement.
{"formula": "Fe6O7F5", "space_group": "C2", "property": "lattice thermal conductivity", "of": {"temperature_K": 600}, "method": {"name": "the phonons' Boltzmann equation with three-phonon, four-phonon and isotope scattering but none by spins, and wave-like tunnelling between branches, on forces from r²SCAN+U", "program": "The DFT code, phono3py 4.13 and FourPhonon 1.3, with our own scripts for the force constants", "known_error": "In our test of r²SCAN near 300 K on 7 crystals with such strongly damped phonons, it was typically a factor of 1.4 from the measured value, and mostly too low. None of those was a metal or a magnet, or held hydrogen."}, "notes": ["The crystal is taken as perfectly ordered, and any mixing of its elements on one kind of site, as in a solid solution, would usually lower the conductivity, and greatly if their masses differ widely.", "The conductivity is a mean over directions, for the perfect lattice as it is at 0 K, whether or not that survives to this temperature.", "The force constants were fitted to the forces in 142 randomly displaced supercells, with Born charges found by perturbation theory with PBEsol+U, on the crystal as relaxed in that, with a U of 3.5 eV on Fe.", "The forces are those of the ferrimagnetic state that was calculated, at 0 K. Heat that the spins carry is left out, and so is their scattering of phonons. That scattering would lower the lattice's part, above all where the spins are disordered. In our test at 300 K, MnF₂, MnO and MnTe, and NiO and Fe₂O₃ with a U, came out at 0.7 to 1.4 times their measured conductivities, but Cr₂O₃ at 3.4 times.", "The strongest bonds set the cubic forces' share, which says little of a loosely held atom.", "The carriers' medians are weighted by the heat that each mode carries, and that of the free path needn't be the product of the other two. These medians follow whichever modes still carry the heat, so more scattering can raise them.", "The carriers' speed along a direction is only its part that way, and the figures that name no direction are of the mean.", "Branches are counted from the lowest at each wavevector.", "The phonons' mesh has 350 wavevectors, and a listed mode's share of the heat is that of all its equivalent wavevectors together. The modes nearest Γ also stand for the longer waves that the mesh misses, so their shares, and those of the lowest frequencies, depend on the mesh. The four-phonon rates are sampled at random, so the lifetime and share of a mode that is scattered mostly that way can be far off.", "Tunnelling between branches is in the conductivity, and is left out of the shares of the heat and of the medians.", "An element's sites are numbered in the order in which the structure lists them.", "The heat capacity and the diffusivity too are the vibrations' alone.", "Wavevectors q are in the reciprocal axes of the conventional cell.", "The remaining notes are on the crystal's structure and ground state.", "In our tests on oxides, the gap in r²SCAN with a U missed measured ones by 0.5 eV on average, and was about as often too wide as too narrow.", "r²SCAN+U can choose the wrong magnetic order, or give one to a crystal that really has none."], "caution": "Some of these results are doubtful; see the notes after them.", "values": {"conductivity_W_per_m_K": 3.4, "conductivity_by_axis_W_per_m_K": {"a": 2.9, "b": 3.9, "c": 2.3}, "principal_conductivities_W_per_m_K": [1.9, 3.9, 4.4], "isotopically_pure_conductivity_W_per_m_K": 3.4, "conductivity_in_100_nm_grains_W_per_m_K": 2.9, "conductivity_by_axis_within_one_100_nm_grain_W_per_m_K": {"a": 2.5, "b": 3.3, "c": 2.1}, "frequency_below_which_heat_is_carried_in_100_nm_grains_cm-1": {"50%": 88, "90%": 262}, "percent_of_heat_by_the_lowest_three_branches_in_100_nm_grains": 64, "lattice_thermal_diffusivity_mm2_per_s": 0.95, "isochoric_heat_capacity_MJ_per_m3_K": 3.55, "heat_carriers": {"median_free_path_nm": 9.7, "median_speed_km_per_s": 3.5, "median_lifetime_ps": 2.2, "percent_of_heat_capacity_that_carries_half_the_heat": 0.71}, "heat_carriers_along_the_best_direction": {"median_speed_km_per_s": 3.0, "median_lifetime_ps": 2.2, "percent_of_heat_capacity_that_carries_half_the_heat": 0.41}, "heat_carriers_along_the_worst_direction": {"median_speed_km_per_s": 2.0, "median_lifetime_ps": 2.1, "percent_of_heat_capacity_that_carries_half_the_heat": 0.41}, "frequency_below_which_heat_is_carried_cm-1": {"50%": 80, "90%": 242}, "percent_of_heat_by_frequency_cm-1": {"0 to 50": 22, "50 to 100": 42, "100 to 150": 16, "150 to 200": 7, "200 to 250": 3, "250 to 300": 3, "300 to 350": 1, "over 350": 5}, "percent_of_heat_by_branch": {"1": 24, "2": 27, "3": 19, "4": 3, "5": 2, "6": 3, "7 to 54": 23}, "modes_that_carry_the_most_heat": [{"branch": 3, "at": "q = (1/5, 0, 0)", "equivalent_wavevectors": 2, "frequency_cm-1": 65, "speed_km_per_s": 8.0, "lifetime_ps": 6.4, "percent_of_heat": 3.5}, {"branch": 2, "at": "q = (0, 1/7, 0)", "equivalent_wavevectors": 2, "frequency_cm-1": 30, "speed_km_per_s": 4.0, "lifetime_ps": 25, "percent_of_heat": 3.2}, {"branch": 2, "at": "q = (1/5, 0, 0)", "equivalent_wavevectors": 2, "frequency_cm-1": 31, "speed_km_per_s": 3.9, "lifetime_ps": 22, "percent_of_heat": 3.0}, {"branch": 1, "at": "q = (0, 1/7, 0)", "equivalent_wavevectors": 2, "frequency_cm-1": 19, "speed_km_per_s": 2.6, "lifetime_ps": 56, "percent_of_heat": 3.0}, {"branch": 3, "at": "q = (1/5, 1/7, 0)", "equivalent_wavevectors": 4, "frequency_cm-1": 84, "speed_km_per_s": 7.4, "lifetime_ps": 3.3, "percent_of_heat": 2.7}, {"branch": 3, "at": "q = (0, 1/7, 0)", "equivalent_wavevectors": 2, "frequency_cm-1": 63, "speed_km_per_s": 8.2, "lifetime_ps": 4.2, "percent_of_heat": 2.2}, {"branch": 3, "at": "q = (1/5, 1/7, −1/5)", "equivalent_wavevectors": 4, "frequency_cm-1": 70, "speed_km_per_s": 6.8, "lifetime_ps": 3.0, "percent_of_heat": 2.2}, {"branch": 3, "at": "q = (0, 0, 1/5)", "equivalent_wavevectors": 2, "frequency_cm-1": 75, "speed_km_per_s": 7.6, "lifetime_ps": 3.7, "percent_of_heat": 2.2}], "heat_capacity_weighted_anharmonic_linewidth_percent_of_frequency": 4.8, "cubic_forces_at_classical_thermal_displacements_percent_of_harmonic": 23, "four_phonon_percent_of_heat_carrying_phonons_scattering": 16, "tunnelling_percent_of_conductivity": 28}, "structure": {"cell": {"a": 9.09, "b": 6.402, "c": 7.495, "beta": 115.72}, "sites": [["Fe", "2a", 0, 0, 0], ["Fe", "2b", 0, 0.0325, 0.5], ["Fe", "4c", 0.1599, 0.5352, 0.6804], ["Fe", "4c", 0.1893, 0.539, 0.1497], ["O", "2a", 0, 0.7109, 0], ["O", "4c", 0.1515, 0.228, 0.6583], ["O", "4c", 0.1524, 0.8397, 0.6598], ["O", "4c", 0.227, 0.0282, 0.0395], ["F", "2a", 0, 0.3232, 0], ["F", "4c", 0.074, 0.5312, 0.3737], ["F", "4c", 0.1082, 0.0323, 0.2992]], "relaxed_in": "r²SCAN+U (U = 2.5 eV on Fe)", "starting_structure": "a calculated one from the Materials Project"}, "ground_state": {"method": "r²SCAN+U", "program": "dft", "energy_above_hull_meV_per_atom": 48, "magnetic_order": "ferrimagnetic"}, "notes_on_the_results": {"notes": ["The direction of the lowest principal value lies 25° from c.", "The conductivity would be 15% higher without four-phonon scattering, and unchanged in the relaxation-time approximation.", "Our own correction for the longest sound waves, which phono3py's mesh samples poorly, gives 11% of the conductivity.", "The grains' walls are taken to scatter every phonon. The conductivity in grains includes 0.96 W/(m K) of tunnelling, which was calculated again with the walls' scattering added to the modes' widths. The values by axis within one grain include tunnelling.", "Tunnelling isn't calculated again for the mean values without four-phonon scattering and with one isotope of each element, but is held at 0.96 W/(m K).", "By the fitted force constants, the lowest optical mode at Γ is 98 cm⁻¹, with 56% of its kinetic energy on F (27% on F3 and 17% on F1) and 38% on O (11% on O2 and 11% on O4); and the lowest mode of the waves that double the cell, at q = (0, 0, 1/2), is 77 cm⁻¹, moving the atoms mostly along b, with 69% of its kinetic energy on Fe (33% on Fe3 and 19% on Fe4), 16% on F (10% on F2) and 15% on O. A mode can be low because its atoms are heavy, so these shares needn't show which atom is held most loosely.", "At 600 K its phonons are strongly damped. Heat then also shifts their frequencies, which is left out, and can change the value by a third or more.", "A separate calculation of its harmonic spectrum, by frozen waves, found no imaginary mode at its own wavevectors."]}, "run_times": {"this_property": ["Drawing of randomly displaced supercells: 5 s on 4 vCPUs (AMD EPYC).", "r²SCAN+U single point, 146 runs (spin-polarised): from 14 s (54 atoms, 9 k-points) to 2.6 min (90 atoms, 12 k-points) on 16 vCPUs, summing to 2.5 h.", "PBEsol+U single point, 4 runs (18 atoms, spin-polarised): from 14 s (36 k-points, light settings) to 26 s (48 k-points) on 4 vCPUs (Intel Xeon), summing to 82 s.", "PBEsol+U single point, 2 runs (18 atoms, spin-polarised): 32 s (192 k-points) and 46 s (256 k-points) on 16 vCPUs (Intel Xeon).", "PBEsol+U search for the lowest filling of the orbitals, 2 runs (18 atoms, 16 k-points, spin-polarised, light settings): 15 to 25 s each on 4 vCPUs (Intel Xeon).", "PBEsol+U relaxation (18 atoms, 100 k-points, spin-polarised, 6 steps): 26 s on 16 vCPUs (Intel Xeon).", "PBEsol+U single point with band energies, 3 runs (18 atoms, 192 k-points, spin-polarised): from 31 s (bands at 17 k-points) to 62 s (bands at 186 k-points) on 16 vCPUs (Intel Xeon), summing to 2.2 min.", "PBEsol+U DFPT permittivity and Born charges with their ground state (18 atoms, 128 k-points, 490-point k-mesh for the density and further k-points of its own for the field's response, spin-polarised): 3.5 min on 32 vCPUs (Intel Xeon).", "phono3py and FourPhonon, phonon Boltzmann transport with three-phonon scattering and randomly sampled four-phonon processes, after a fit of force constants to given forces (18 atoms, 350 three-phonon q-points): 9.9 min on 16 vCPUs (Intel Xeon).", "Together these used 46 vCPU-hours."]}}